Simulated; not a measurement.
{"formula": "Ni2VSn", "space_group": "Fm-3m", "property": "relaxed structure and ground state", "method": {"name": "AM05", "program": "VASP 6.6.1", "in_general": "The crystal is relaxed with density functional theory in VASP, a plane-wave PAW code, using AM05, a GGA functional, with spin. DFT starts from a learned potential's guess (PET-MAD or PET-OMat) where that lies near the starting structure, and from the starting structure too where the guess goes far. A few collinear magnetic orders are tried wherever a moment survives, and the relaxation keeps the starting symmetry unless such an order lowers it. All this is at 0 K, for perfectly ordered crystals, without zero-point energy, spin–orbit coupling, a Hubbard U or long-range dispersion forces. VASP gives the energies, forces and stresses, and our own optimiser moves the atoms and the cell, with the stress corrected for the finite cutoff."}, "structure": {"cell": {"a": 5.961}, "sites": [["Ni", "8c", 0.25, 0.25, 0.25], ["V", "4a", 0, 0, 0], ["Sn", "4b", 0.5, 0.5, 0.5]], "relaxed_in": "AM05", "starting_structure": "a measured one from the Crystallography Open Database", "before_relaxation": {"space_group": "Fm-3m", "cell": {"a": 6.035}, "sites": [["Ni", "8c", 0.25, 0.25, 0.25], ["V", "4a", 0, 0, 0], ["Sn", "4b", 0.5, 0.5, 0.5]]}}, "values": {"volume_Å3_per_atom": 13.24, "density_g_per_cm3": 9.0, "formation_energy_eV_per_atom": -0.16, "band_gap_eV": 0.0, "magnetic_order": "antiferromagnetic", "net_spin_moment_μB_per_formula_unit": 0.0, "largest_atomic_spin_moment_μB": 0.78}, "measured": ["Measured at an unlisted temperature: a = 6.035 Å (Dopovidi Akademii Nauk Ukrains'koi RSR, page 1606, 1963; COD 1522212). The relaxed volume is 3.6% smaller."], "notes_on_the_results": {"notes": ["Relaxed Ni₂VSn: space group Fm-3m, 4 atoms in the primitive cell, 13.24 Å³ per atom, 9.00 g/cm³", "Neighbours: Ni has 4 Sn at 2.58 Å, 4 V at 2.58 Å and 6 Ni at 2.98 Å. V has 8 Ni at 2.58 Å and 6 Sn at 2.98 Å. Sn has 8 Ni at 2.58 Å and 6 V at 2.98 Å.", "Formation energy: −0.160 eV per atom, from ferromagnetic fcc Ni (space group Fm-3m), bcc V (space group Im-3m) and grey Sn (space group Fd-3m).", "Magnetism: antiferromagnetic, with no net moment. Spins are opposed in half of the V–V pairs at 4.22 Å and in all at 5.96 Å. The spins form alternating (111) layers, 3.4 Å apart. The moments within atomic spheres, whose radii are about 0.4 of each atom's shortest bond and so grow with it, are V ±0.78 μB. DFT often gives a metal weak moments that the real one lacks, so these may not be real.", "This is the lowest state found from eight collinear starts. On the structure relaxed from parallel spins, rougher runs with fewer k-points give the states these energies in meV per V, by the share of V–V pairs that are opposed: this order (half at 4.22 Å), −5.5; no moments, 0; 2/3 at 4.22 Å (0.4 μB on V), +1.5; parallel (0.2 μB on V), +2.7. With the full k-points, and relaxed only where that promised a gain, this state lies 7.3 meV per V below the state without moments. This order promised next to none, so its structure is the one to which the parallel start relaxed. The list leaves out further states, from +5.4 up.", "Band gap (AM05): none, so it is a metal. The density of states at the Fermi level, averaged over about 0.1 eV, is 1.13 per eV per atom."]}, "run_times": {"this_calculation": ["VASP, AM05 single point, 11 runs: from 17 s (4 atoms, 432 k-points, light settings) to 17 min (8 atoms, 1,372 k-points, spin-polarised) on 16 vCPUs, summing to 28 min.", "The learned potential PET-OMat, finite-difference Hessian to precondition DFT's relaxation, 7 runs (4 atoms): 7 to 9 s each on 4 vCPUs, summing to 55 s.", "VASP, AM05 relaxation, 8 runs (4 atoms, 3 steps): from 79 s to 3.1 min (both of those: 7×7×7 k-mesh, spin-polarised) on 16 vCPUs, summing to 18 min.", "VASP, AM05 single point with band energies (8 atoms, 1,372 k-points, bands at 150 k-points, spin-polarised): 18 min on 16 vCPUs (AMD EPYC).", "Together these used 17 vCPU-hours."]}}